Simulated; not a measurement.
{"formula": "Pt2Ge5", "space_group": "C2/c", "property": "relaxed structure and formation energy", "method": {"name": "r²SCAN", "program": "dft", "known_error": "On alloys and other crystals with few anions or none in our tests, it missed measured formation enthalpies by 0.05 eV per atom and volumes by 1.5% on average. Its competing phases and elements may have used any of our builds. Put on one zero, their energies agreed within 0.13 meV per atom in nine of ten, but about one magnetic run in fifty ended in another state."}, "notes": ["A learned potential took the relaxation's first steps, and DFT finished it. No distortion of lower symmetry was looked for, except any that an order of spins or orbitals brings, so the crystal may be unstable against one.", "The values with spin–orbit coupling rest on a further run, with no atom moved. All the others leave it out.", "The hull is built from a list of measured and predicted phases of these elements, in the same method. Most of those were relaxed by a learned potential and then loosely by DFT, which in a few left the potential's cell as it was.", "In our tests the cohesive energies of 22 transition metals missed by 0.4 eV per atom on average, and a compound carries its elements' errors in proportion.", "The states at the Fermi level are averaged over about 0.1 eV.", "A label such as Ge1 counts that element's sites, in the structure's order.", "The formation energy is relative to fcc Pt and diamond Ge.", "Our list of phases has no other structure of this formula, so none was compared."], "values": {"formation_energy_eV_per_atom": -0.178, "energy_above_hull_meV_per_atom": 113, "cohesive_energy_eV_per_atom": 4.57, "band_gap_eV": 0.0, "states_at_fermi_level_per_eV_per_atom": 0.22, "unenhanced_sommerfeld_coefficient_mJ_per_K2_per_mol_of_atoms": 0.52, "density_g_per_cm3": 10.06, "volume_Å3_per_atom": 17.76, "magnetic_order": "none", "formation_energy_with_spin_orbit_eV_per_atom": -0.17, "band_gap_with_spin_orbit_eV": 0.0, "states_at_fermi_level_with_spin_orbit_per_eV_per_atom": 0.21, "dimensions_of_bonding": 3, "is_polar": false, "nearest_neighbours_Å": {"Pt–Ge": 2.5}, "neighbours": {"Pt": "8 Ge at 2.50 to 2.78 Å", "Ge1": "4 Pt (2 at 2.59 and 2 at 2.76 Å) and 8 Ge (2 at 2.63 and 6 at 3.08 to 3.18 Å)", "Ge2": "3 Pt (1 at 2.50, 1 at 2.55 and 1 at 2.78 Å) and 6 Ge (1 at 2.55 and 5 at 2.92 to 3.23 Å)", "Ge3": "3 Pt (1 at 2.51, 1 at 2.62 and 1 at 2.73 Å) and 2 Ge at 2.55 and 2.63 Å"}, "lowest_mixture_of_other_formulas": [{"formula": "Pt2Ge3", "space_group": "Pnma", "share_of_atoms": 0.714, "formation_energy_eV_per_atom": -0.408, "structure_is_from": "the Materials Project"}, {"formula": "Ge", "share_of_atoms": 0.286}], "energy_above_that_mixture_meV_per_atom": 113}, "structure": {"cell": {"a": 13.409, "b": 6.274, "c": 6.225, "beta": 108.28}, "sites": [["Pt", "8f", 0.1177, 0.2447, 0.1069], ["Ge", "4e", 0, 0.9496, 0.25], ["Ge", "8f", 0.0876, 0.3796, 0.4685], ["Ge", "8f", 0.1961, 0.1247, 0.7708]], "relaxed_in": "r²SCAN", "before_relaxation": {"source": "a calculated one from the Alexandria database", "space_group": "C2/c", "cell": {"a": 13.579, "b": 6.332, "c": 6.267, "beta": 108.13}, "sites": [["Pt", "8f", 0.1176, 0.2441, 0.1086], ["Ge", "4e", 0, 0.9508, 0.25], ["Ge", "8f", 0.0879, 0.3789, 0.472], ["Ge", "8f", 0.1979, 0.1206, 0.7741]]}}, "notes_on_the_results": {"notes": ["No moments survive from a start with parallel spins.", "Its electrons could fill whole bands, but these overlap the next by at least 1.01 eV."]}, "run_times": {"relaxation_and_ground_state": ["The learned potential PET-MAD, first guess at the structure, which DFT may not use (14 atoms): 17 s on 4 vCPUs (AMD EPYC).", "r²SCAN single point, 4 runs (14 atoms): from 8 s (135 k-points, light settings) to 31 s (384 k-points) on 4 vCPUs (Intel Xeon 6975P-C), summing to 71 s.", "r²SCAN relaxation (14 atoms, 162 k-points, 8 steps): 75 s on 4 vCPUs (Intel Xeon 6975P-C).", "r²SCAN single point with band energies (14 atoms, 192 k-points, bands at 258 k-points): 33 s on 16 vCPUs (AMD EPYC).", "r²SCAN single point with density of states (14 atoms, 100 k-points, 800-point k-mesh for the density of states): 17 s on 16 vCPUs (AMD EPYC).", "r²SCAN+SOC single point with density of states (14 atoms, 100 k-points, 800-point k-mesh for the density of states): 5 s on one H100 GPU.", "Together these used 24 vCPU-minutes and 5 s of an H100."]}}